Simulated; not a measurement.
{"formula": "Sc12Co6In", "space_group": "Im-3", "property": "plasma frequency and Fermi velocity", "method": {"name": "r²SCAN", "program": "The DFT code and BoltzTraP2 26.3.1", "known_error": "In our tests on 28 metals, its plasma frequencies missed the measured ones by 13% in the median and were mostly too high, most of all in the magnets Fe and FeSn, at 1.7 and 2.6 times the measured."}, "notes": ["BoltzTraP2 interpolated the bands from 249 irreducible k-points. The sums over the Fermi surface are at 300 K, without spin–orbit coupling. The plasma frequency is Drude's, unscreened. All electrons are taken to have one mean free path λ, which isn't calculated. Correlations that make electrons heavier are left out.", "These are the figures of the magnetic order that is given, and can change much with that order.", "The remaining notes are on the crystal's structure and ground state.", "r²SCAN puts the magnetic metals Cr, Fe and Co too low in energy beside many of their compounds, so one that has been made can seem unstable, most of all where that element is among its competing phases.", "r²SCAN can give a metal moments that are too large, or that the real one lacks, and can choose the wrong order."], "values": {"plasma_frequency_eV": 1.34, "rms_fermi_velocity_1e5_m_per_s": 1.43, "resistivity_times_mean_free_path_1e-16_ohm_m2": 42.9, "spin_polarisation_of_current_percent": -54}, "structure": {"cell": {"a": 8.994}, "sites": [["Sc", "24g", 0, 0.1953, 0.2966], ["Co", "12e", 0.1191, 0, 0.5], ["In", "2a", 0, 0, 0]], "relaxed_in": "r²SCAN", "starting_structure": "a calculated one from the Alexandria database"}, "ground_state": {"method": "r²SCAN", "program": "dft", "energy_above_hull_meV_per_atom": 47, "magnetic_order": "ferrimagnetic"}, "notes_on_the_results": {"notes": ["The mean plasma frequency is 0.64 eV for the majority spin and 1.17 eV for the minority spin, which add in squares. In these sums the two spins have 0.16 and 0.48 states per eV and atom, with root-mean-square velocities of 1.36 and 1.45 × 10⁵ m/s. With one relaxation time, the current's spin polarisation is 54%, in favour of the minority spin."]}, "run_times": {"this_property": ["r²SCAN single point with band energies, 7 runs (19 atoms, 256 k-points, spin-polarised): from 21 s (bands at 18 k-points) to 2.8 min (bands at 320 k-points) on 16 vCPUs (AMD EPYC), summing to 11 min.", "BoltzTraP2, band interpolation and Boltzmann transport, 4 runs (19 atoms): from 4 s (18 bands, 18 irreducible k-points) to 6 s (19 bands, 249 irreducible k-points) on 4 vCPUs (Intel Xeon), summing to 22 s.", "Together these used 2.9 vCPU-hours."]}}